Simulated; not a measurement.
{"property": "migration barrier of a dopant or an impurity", "host": "HfZrO4", "host_structure": "ordered ferroelectric", "guest": "Co", "defect": "interstitial Co", "charge": 0, "unpaired_electrons": 1, "choice_of_charge": "A rough first look in r²SCAN tried the charges +3, +2, +1 and 0. This one was taken as the lowest of those over part of the gap. It needn't be the stable one at a given Fermi level.", "definition": "The highest point of the lowest path that was found on which the guest can travel without end in at least one direction, counted from the defect's lowest form (a form is a relaxed local minimum), at a fixed charge and spin. As for diffusion in equilibrium, the path needn't pass through that form, though a guest that starts there has to get out of it first. The guest may take a host atom's site while that atom stays beside it (within 3.3 Å for the lowest form, unless the path has a lower one, and about 4.7 Å on the way, or 0.3 Å more in the larger cell). It leaves out the energy to form the defect, and any trapping at others.", "method": "Plane-wave PAW DFT in our DFT code, on the host's r²SCAN lattice, with the supercell fixed and all atoms free. Forms were relaxed from many starts and joined by climbing-image elastic bands, in r²SCAN at 420 eV, in 96 sites with one mean-value k-point. The search then went on from its low forms and hops in 240 sites with the Γ point. In all it took 141 relaxations and 92 bands in r²SCAN. r²SCAN's barrier is from single points on the deciding structures, at 520 eV with one mean-value k-point. HSE06's adds to each of those the change from r²SCAN to HSE06 in the 96-site cell, where both relaxed the forms and the bands. HSE06 had no search of its own. The number of unpaired electrons was held, and a path on which it changes could be lower. There is no zero-point, thermal, spin–orbit or added dispersion term.", "known_errors": "Against measured barriers of interstitials, r²SCAN missed 13 in covalent semiconductors, mostly silicon, by 0.11 eV on average (at worst 0.75 too low); 5 of H, Li and He in TiO₂, SnO₂ and In₂O₃ by 0.42 eV on average (at worst 1.15 too low); and 10 loosely measured ones, most in nitrides, by 0.43 eV on average (at worst 1.15 too low). HSE06 did about as well. None was of a halogen or in HfO₂, ZrO₂ or Al₂O₃, and a measured barrier can include trapping or be along a harder direction. The search can miss a lower form or path. A second one, with other random starts and twice the effort, moved 3 of 97 barriers by over 0.1 eV. VASP, on the same structures, came within 0.02 eV of 18 r²SCAN barriers of closed-shell defects in hosts with a gap, on average, and 0.11 at worst.", "migration_barrier_eV": {"r2SCAN": 1.64, "HSE06": 1.67}, "r2SCAN_barrier_is_for_travel": "along [1 0 0]", "directions": {"about": "These are r²SCAN's as relaxed, and those by extent count from form A. Directions and planes are in the conventional cell, and stand for their equivalents, which together may span more dimensions than one path does. All but the lowest had a lighter search, and so are upper bounds.", "r2SCAN_barriers_by_extent_of_travel_eV": {"along [1 0 0]": 1.64, "within the (0 1 0) plane": 1.99, "in all three dimensions": 2.99}}, "path": {"about": "Structures and energies here are r²SCAN's as relaxed, before the final single points, and energies count from form A. A letter stands for all of a form's copies by symmetry, and a hop may be taken either way. Up to five of the lowest forms are listed, with those on the path. Other atoms than those named may lie well off their sites.", "forms": {"A": {"r2SCAN_energy_eV": 0.0, "is": "Co between the sites. Nearest to the guest are 5 O at 1.91 to 2.10 Å."}, "B": {"r2SCAN_energy_eV": 0.11, "is": "Co between the sites. Nearest to the guest are 5 O at 1.92 to 2.10 Å."}, "C": {"r2SCAN_energy_eV": 1.01, "is": "Co between the sites. Nearest to the guest are 5 O at 1.97 to 2.10 Å and 1 Zr at 2.34 Å."}, "D": {"r2SCAN_energy_eV": 1.18, "is": "Co between the sites. Nearest to the guest are 5 O at 1.96 to 2.09 Å and 1 Hf at 2.35 Å."}, "E": {"r2SCAN_energy_eV": 1.31, "is": "Co between the sites. Nearest to the guest are 3 O at 1.80 to 2.00 Å."}}, "hops": [{"hop": 1, "between": ["A", "B"], "largest_moves": "Co by 3.0 Å", "r2SCAN_energies_along_it_eV": [0.0, 0.35, 1.25, 1.55, 1.64, 1.28, 0.58, 0.11], "is_the_highest": true, "its_moments_or_occupations_change_on_the_way": true}, {"hop": 2, "between": ["B", "A"], "largest_moves": "Co by 2.9 Å", "r2SCAN_energies_along_it_eV": [0.11, 0.77, 1.4, 1.58, 1.2, 0.36, 0.0]}], "a_sequence_of_hops_that_repeats": [1, 2], "at_the_highest_saddle": "Nearest to the guest are 3 O at 1.85 to 1.97 Å."}, "r2SCAN_as_relaxed_by_sites_in_the_supercell_eV": {"96": 1.65, "240": 1.64, "96, for the larger cell's form and saddle": 1.64}, "structures": {"about": "The cells are the host's r²SCAN ones. The atoms are those within 4.5 Å of the guest, in Å from it, as r²SCAN relaxed them. The saddle needn't lie beside the lowest form.", "space_group": "Pc (7)", "conventional_cell_ang": [[5.079, 0.0, 0.0], [0.0, 5.051, 0.0], [-0.016, 0.0, 5.266]], "supercell_ang": [[10.173, -10.103, -5.266], [-10.173, -10.103, 5.266], [-5.046, -10.103, -10.531]], "lowest_form": ["Co 0.00 0.00 0.00", "O -1.10 0.76 1.37", "O 1.09 -1.41 -0.85", "O 1.63 1.27 -0.12", "O -0.89 1.32 -1.36", "O -1.48 -1.35 -0.62", "Zr -0.16 -0.40 -2.39", "Zr -0.20 2.45 0.46", "Hf 2.38 -0.46 0.84", "Zr -0.16 -2.74 0.45", "Hf -2.81 -0.41 0.79", "O 1.17 -1.92 1.92", "Zr -0.16 -0.40 3.00", "O -1.48 -1.74 2.00", "O 1.67 0.60 2.54", "O 1.66 0.62 -2.81", "O -3.47 1.27 -0.15", "Hf 2.35 2.30 -1.86", "O 3.62 -1.40 -0.61", "O 1.09 3.69 -0.81", "O 1.10 3.31 1.84", "Hf -2.73 2.29 -1.87", "O -1.46 -1.80 -3.31", "O -1.48 3.71 -0.64", "O -0.91 -3.73 -1.35", "O 1.12 -1.77 -3.51", "Hf 2.38 -2.76 -1.87", "O 1.66 -3.78 -0.13", "O -1.47 3.35 2.04", "O -0.94 0.61 -4.05", "O -0.90 1.30 3.92", "Hf -2.72 -2.75 -1.86", "O -4.00 -1.39 -0.82", "O -3.51 0.62 2.51", "O 4.18 0.60 1.30", "O -3.42 0.61 -2.78"], "highest_saddle": ["Co 0.00 0.00 0.00", "O 0.50 -1.47 0.99", "O -0.54 1.77 -0.19", "O 0.28 -0.59 -1.86", "Hf 1.17 0.41 1.98", "Zr -1.80 0.51 -1.42", "O 2.17 1.50 0.37", "Hf 0.98 -2.31 -0.95", "O -2.37 -1.26 -0.46", "Zr -1.60 -2.23 1.35", "O 2.80 -1.26 -0.44", "Hf 0.97 2.89 -0.99", "O -2.31 -0.51 2.18", "O -0.36 1.77 -2.67", "O -0.27 1.84 2.72", "O -2.94 1.47 0.27", "Zr -1.59 2.84 1.33", "O 0.21 -0.57 3.51", "O -0.34 -3.62 0.09", "O 2.19 1.84 -2.33", "Zr 3.46 0.47 -1.27", "O 2.96 -0.52 2.27", "Hf 0.95 0.47 -3.63", "O 0.23 3.88 0.79", "O -2.38 -0.51 -3.14", "O -0.33 -3.22 -2.54", "O 2.78 -0.51 -3.08", "O 2.29 1.85 3.04", "O -0.35 -3.24 2.76", "O -2.95 1.95 -2.42", "O 2.22 -3.67 0.26", "Zr -1.61 0.48 3.97", "Zr 3.48 -2.27 1.32", "O -2.87 1.85 2.91"]}, "warnings_in_any_run_including_those_set_aside": {"cutoff_below_recommended": "The cutoff of 420 eV is below the recommended 500 eV.", "changed_orbitals": "An atom's p, d or f electrons moved to other orbitals or atoms between two SCF runs.", "lost_moment": "An atom or the cell lost its initial magnetic moment.", "changed_spin": "The magnetic moment of an atom or the cell changed by 0.7 Bohr magnetons between two SCF runs.", "neb_electronic_states": "The barrier may be based on energies from two different electronic states.", "barrier_in_doubt": "The path is highest at an end point, so it has no barrier, to the accuracy of force_tolerance.", "neb_end_point": "The first end point is at least 1.064 eV higher than another geometry on the same side of the energy maximum, so the barrier from this end point is underestimated."}, "run_times": ["a first look at one charge, with several r²SCAN relaxations side by side, in our DFT code (97 atoms): 1,166 s on 16 vCPUs (AMD EPYC).", "a stretch of the search, which is many r²SCAN relaxations and elastic bands, in our DFT code, 11 runs (97 to 241 atoms): 6,252 to 8,088 s each on 16 vCPUs (AMD EPYC).", "r²SCAN single point, in our DFT code, 2 runs (97 atoms): 32 to 34 s each on 16 vCPUs (AMD EPYC).", "r²SCAN single point, at the higher cutoff and on the finer mesh, in our DFT code, 4 runs (241 atoms): 225 to 312 s each on 16 vCPUs (AMD EPYC).", "relaxations in r²SCAN and then in HSE06, in our DFT code, 2 runs (97 atoms): 289 to 362 s each on 16 vCPUs (AMD EPYC).", "elastic bands in r²SCAN and then in HSE06, with their ends' relaxations, in our DFT code, 2 runs (97 atoms): 1,955 to 2,200 s each on 16 vCPUs (AMD EPYC).", "elastic bands in r²SCAN and then in HSE06, with their ends' relaxations, in our DFT code, 2 runs (97 atoms): 1,958 to 2,509 s each on 32 vCPUs (AMD EPYC).", "HSE06 single point, in our DFT code (97 atoms): 263 s on 16 vCPUs (AMD EPYC)."]}